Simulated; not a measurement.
{"material": "amorphous SiO₂/largely crystalline HfO₂ with an oxide layer of 75% Sr and 25% Ho", "family": "dipole layers between amorphous silica and largely crystalline hafnia", "design": {"dopant": "Sr", "codopant": "Ho", "share": 25}, "added_cations_1e14_per_cm2": {"Ho": 1.81, "Sr": 5.44}, "method": "Learned potentials made this structure. NEP89 quenched the two films, and PET-MAD relaxed them, and then, with every mass set to 25 u, melted the middle of the stack at 5000 K, held it at 3200 K for 4.5 ps, cooled it to 1400 K in 9 ps and then to 100 K, and relaxed it. r²SCAN in our DFT code at 500 eV (PAW, Γ point, dipole correction) then relaxed it for up to 12 steps, towards 0.12 eV/Å. Atoms tagged 0 stayed where the potentials put them, and those tagged 2 moved as one body. The undoped stacks' and crystalline oxides' values were calculated beforehand in our DFT code, with the same PAW files. A threshold shift is the vacuum step of a blank, which is the same stack with a layer of HfO₂, less this stack's. The learned potential is poor for open 4f shells, so it melted Y in place of Ho, and only the DFT relaxation tells the two apart. There Ho is trivalent, with its 4f electrons held in the core, so their levels are left out of the gap.", "check_against_measurements": "This method missed its check: for six elements, differences between mean shifts were 0.32 V off, where 0.25 was allowed and predicting no change gives 0.44. That supports a large change's direction, and not its size. The other quantities are unchecked. No measured shift was compared for Ho. Measured with Sr alone, in other stacks: the most negative of five caps of unknown dose (Kirsch et al., Applied Physics Letters, 2008), whose shifts were 0.25 to 0.6 V in size (Sivasubramani et al., VLSI Symposium 2007).", "limits": "There is no silicon channel, gate metal or fixed charge, and the layer was put at the interface by hand. The potentials have no explicit long-range electrostatics. PET-MAD's energies favour large dipoles more than r²SCAN's do, so it probably exaggerates differences between layers. The slab's free faces can set its gap. The melt's height is fixed by an assumed volume for each oxide, which the added thickness mostly repeats.", "note": "This is one small glass. Its step scatters from glass to glass by 0.6 to 1.2 V, depending on the layer, so only the mean of many is a prediction. A state's shares are as our DFT code divides it among the atoms, and another division would give other shares.", "caution": "Some of these results are doubtful; see the notes after them.", "zero_of_the_shifts": "The blank only adds HfO₂ to HfO₂, which should shift nothing, yet its vacuum step lies 0.26 ± 0.05 V from that of the stack with no layer, for an unknown cause. So the zero of these shifts is unsure by about that much, and those from the blank were mostly more negative than the measured ones.", "threshold_shift_of_all_cells_V": {"mean": -0.954, "standard_error": 0.081, "cells": 128, "mean_from_the_stack_with_no_layer": -0.689}, "r2SCAN": {"vacuum_step_hafnia_less_silica_eV": -1.083, "slab_gap_eV": 4.1, "highest_filled_state_shares": {"O": 0.94, "Si": 0.05, "Hf": 0.0, "Sr": 0.01, "Ho": 0.0}, "lowest_empty_state_shares": {"O": 0.53, "Si": 0.01, "Hf": 0.42, "Sr": 0.03, "Ho": 0.01}, "threshold_shift_V": 0.315, "largest_force_left_eV_per_angstrom": 0.292, "dopants": {"Ho": {"effective_coordination_number": 5.08, "oxygen_bond_angstrom": 2.246, "share_of_its_oxygens_on_Si": 0.3, "share_of_its_oxygens_on_Hf": 0.5}, "Sr": {"effective_coordination_number": 5.54, "oxygen_bond_angstrom": 2.54, "share_of_its_oxygens_on_Si": 0.43, "share_of_its_oxygens_on_Hf": 0.6}}, "Si_O_Si_bridges": 44, "oxygens_on_one_Si": 8, "O_O_bonds": 0}, "structure_from_the_learned_potentials": {"cell_angstrom": [10.5, 10.5, 29.0], "elements": "O Si Si O O Si Si O O Si O O O O O O Si Si O O O O O Si O O O O O Si O O Si Si Si O O O O O Si O Si O O Si O Si O O O O O O Si Si Si O Si O Si O O O O O Si Si Si O O O O O Hf O O O O O Hf O Hf O Hf O O O O Hf O O O O O Hf O Hf Hf O Hf O O Hf Hf O O O O Hf O O Hf O O Hf Hf O Hf Hf O Hf Hf O O O Hf O O O O Hf O Hf O O Hf Hf O O O O O O O Sr Sr O O Sr O Ho O Sr Sr Ho O O O O Sr", "tags": "10001001011011011111001100001111101001110010110010011001110010110010011122221221212122121122222112222121121211221221121211111121211221122211111111111111111111111", "positions_angstrom": [[1.839, 1.58, 12.484], [0.858, 0.258, 6.481], [0.683, 7.931, 6.133], [0.767, 7.976, 7.763], [6.821, 2.279, 13.087], [5.648, 7.048, 6.388], [1.409, 3.101, 6.546], [4.595, 6.179, 12.794], [6.904, 7.275, 5.336], [3.114, 1.096, 11.588], [0.451, 9.222, 12.053], [8.52, 2.298, 8.009], [6.105, 10.416, 11.961], [6.183, 7.859, 11.57], [2.857, 6.079, 7.853], [9.464, 4.837, 14.633], [3.474, 7.026, 13.665], [6.19, 1.588, 11.838], [9.097, 6.112, 11.78], [1.988, 8.82, 10.002], [10.346, 3.455, 6.288], [1.143, 9.414, 5.599], [9.369, 2.459, 15.713], [9.805, 9.919, 11.115], [4.306, 6.373, 5.732], [8.108, 4.556, 6.787], [7.948, 8.412, 7.42], [8.141, 2.042, 5.536], [8.344, 9.33, 11.522], [7.846, 2.797, 9.48], [6.633, 5.347, 11.326], [1.702, 6.052, 10.278], [5.404, 6.402, 11.385], [8.178, 8.204, 5.799], [6.761, 9.263, 11.033], [1.36, 10.481, 8.004], [1.685, 6.778, 5.605], [2.803, 1.513, 10.054], [6.501, 9.426, 9.459], [3.966, 8.379, 14.312], [8.206, 0.493, 6.089], [6.148, 6.028, 7.536], [0.433, 2.168, 11.899], [6.993, 0.261, 7.184], [2.69, 6.055, 14.717], [2.007, 8.838, 11.62], [1.627, 2.932, 8.133], [8.802, 3.104, 6.612], [9.994, 9.504, 9.582], [5.395, 8.51, 7.117], [6.852, 3.969, 9.038], [0.967, 3.203, 10.735], [4.399, 6.424, 10.121], [9.749, 0.4, 6.603], [2.838, 5.842, 6.259], [2.188, 2.97, 9.622], [8.205, 5.305, 10.746], [4.523, 1.783, 11.989], [6.639, 9.308, 7.852], [1.596, 1.596, 5.913], [10.186, 3.374, 14.674], [2.412, 4.269, 5.973], [8.241, 5.993, 9.23], [6.951, 1.748, 10.367], [9.667, 7.594, 5.61], [8.064, 9.692, 5.094], [3.008, 5.738, 9.47], [0.899, 9.18, 8.854], [7.376, 5.182, 8.104], [8.737, 3.718, 10.533], [10.152, 2.946, 13.056], [3.316, 4.11, 9.678], [4.66, 6.629, 22.094], [4.33, 8.379, 23.905], [3.182, 10.129, 23.479], [7.139, 4.879, 23.859], [6.576, 3.507, 17.835], [9.583, 8.382, 23.902], [7.182, 10.133, 21.9], [6.714, 9.212, 15.018], [0.518, 1.38, 22.373], [8.487, 4.41, 19.773], [5.775, 4.879, 22.381], [8.408, 8.436, 19.868], [3.185, 3.129, 23.477], [1.887, 4.885, 23.855], [9.038, 6.495, 18.226], [7.188, 6.623, 21.898], [4.284, 3.092, 19.213], [7.307, 10.19, 19.821], [4.658, 3.129, 22.086], [4.656, 10.132, 22.095], [9.909, 6.633, 22.09], [1.885, 1.38, 23.845], [9.582, 4.885, 23.906], [1.791, 10.137, 19.688], [4.25, 4.127, 16.486], [8.438, 6.63, 23.482], [5.773, 1.382, 22.384], [9.58, 1.375, 23.901], [8.436, 3.13, 23.488], [0.445, 4.982, 16.913], [1.932, 3.133, 21.893], [2.389, 3.304, 19.719], [9.564, 6.246, 16.187], [7.188, 3.13, 21.901], [2.021, 3.015, 17.753], [9.908, 3.134, 22.097], [1.226, 1.564, 20.116], [7.038, 2.976, 19.718], [9.902, 10.13, 22.084], [7.141, 8.379, 23.851], [6.69, 8.016, 16.599], [1.932, 10.127, 21.892], [1.937, 6.629, 21.893], [5.044, 4.83, 18.281], [7.67, 6.269, 19.737], [4.327, 1.384, 23.905], [4.625, 8.943, 18.77], [3.184, 6.628, 23.48], [10.366, 7.573, 15.073], [2.227, 4.567, 16.211], [1.819, 6.678, 19.633], [0.545, 10.06, 18.156], [1.009, 4.813, 20.168], [6.028, 1.263, 20.325], [0.523, 4.884, 22.378], [3.149, 5.461, 18.733], [1.889, 8.382, 23.85], [8.568, 8.793, 16.998], [3.042, 8.291, 19.786], [8.436, 10.129, 23.481], [7.138, 1.384, 23.86], [9.874, 8.415, 18.474], [5.865, 8.598, 20.301], [4.329, 4.875, 23.9], [0.522, 8.383, 22.374], [5.77, 8.381, 22.381], [2.345, 7.525, 12.503], [6.372, 9.851, 18.051], [5.993, 4.876, 20.22], [5.787, 1.485, 15.768], [7.534, 6.468, 15.621], [1.32, 3.472, 14.868], [4.616, 8.095, 17.012], [8.362, 7.661, 13.547], [10.033, 3.102, 18.248], [3.301, 0.356, 15.683], [0.586, 8.4, 20.276], [7.938, 0.617, 16.444], [9.953, 1.018, 11.291], [4.95, 10.409, 14.42], [1.046, 7.348, 17.918], [6.691, 3.665, 15.089], [2.104, 8.75, 16.04], [4.084, 1.745, 17.11], [3.478, 0.115, 18.668], [8.298, 1.38, 19.074], [3.14, 9.994, 11.937], [6.288, 6.525, 18.263], [0.8, 5.436, 12.325]]}, "structure_after_r2SCAN": {"cell_angstrom": [10.5, 10.5, 29.0], "elements": "O Si Si O O Si Si O O Si O O O O O O Si Si O O O O O Si O O O O O Si O O Si Si Si O O O O O Si O Si O O Si O Si O O O O O O Si Si Si O Si O Si O O O O O Si Si Si O O O O O Hf O O O O O Hf O Hf O Hf O O O O Hf O O O O O Hf O Hf Hf O Hf O O Hf Hf O O O O Hf O O Hf O O Hf Hf O Hf Hf O Hf Hf O O O Hf O O O O Hf O Hf O O Hf Hf O O O O O O O Sr Sr O O Sr O Ho O Sr Sr Ho O O O O Sr", "tags": "10001001011011011111001100001111101001110010110010011001110010110010011122221221212122121122222112222121121211221221121211111121211221122211111111111111111111111", "positions_angstrom": [[2.0, 1.608, 12.435], [0.858, 0.258, 6.481], [0.683, 7.931, 6.133], [0.767, 7.976, 7.763], [6.842, 2.035, 13.083], [5.648, 7.048, 6.388], [1.409, 3.101, 6.546], [4.778, 6.233, 12.692], [6.904, 7.275, 5.336], [3.225, 1.121, 11.485], [0.538, 9.257, 12.031], [8.52, 2.298, 8.009], [6.092, 10.373, 11.863], [6.457, 7.792, 11.467], [2.857, 6.079, 7.853], [9.544, 4.326, 15.013], [3.85, 7.27, 13.569], [6.237, 1.533, 11.725], [9.339, 6.026, 11.718], [1.995, 8.787, 9.968], [10.346, 3.455, 6.288], [1.143, 9.414, 5.599], [10.563, 2.037, 15.697], [9.91, 10.01, 11.101], [4.306, 6.373, 5.732], [8.108, 4.556, 6.787], [7.948, 8.412, 7.42], [8.141, 2.042, 5.536], [8.425, 9.486, 11.507], [7.879, 2.811, 9.452], [6.831, 5.286, 11.356], [1.997, 6.09, 10.404], [5.621, 6.371, 11.305], [8.178, 8.204, 5.799], [6.867, 9.262, 10.995], [1.36, 10.481, 8.004], [1.685, 6.778, 5.605], [2.861, 1.527, 9.962], [6.538, 9.446, 9.442], [4.486, 8.643, 14.0], [8.206, 0.493, 6.089], [6.148, 6.028, 7.536], [0.616, 2.238, 11.861], [6.993, 0.261, 7.184], [3.217, 6.437, 14.813], [2.11, 8.88, 11.577], [1.627, 2.932, 8.133], [8.802, 3.104, 6.612], [10.008, 9.544, 9.575], [5.395, 8.51, 7.117], [6.852, 3.969, 9.038], [1.115, 3.28, 10.711], [4.654, 6.364, 10.01], [9.749, 0.4, 6.603], [2.838, 5.842, 6.259], [2.285, 3.002, 9.573], [8.383, 5.271, 10.714], [4.626, 1.86, 11.799], [6.639, 9.308, 7.852], [1.596, 1.596, 5.913], [10.765, 3.255, 14.694], [2.412, 4.269, 5.973], [8.302, 5.966, 9.2], [7.044, 1.716, 10.314], [9.667, 7.594, 5.61], [8.064, 9.692, 5.094], [3.186, 5.738, 9.454], [0.899, 9.18, 8.854], [7.376, 5.182, 8.104], [8.83, 3.676, 10.471], [10.414, 2.997, 13.076], [3.455, 4.099, 9.557], [5.398, 6.815, 21.824], [5.068, 8.564, 23.635], [3.92, 10.315, 23.209], [7.877, 5.065, 23.588], [7.214, 3.814, 17.552], [10.321, 8.568, 23.632], [7.92, 10.318, 21.629], [7.323, 9.36, 14.763], [1.256, 1.565, 22.102], [9.138, 4.613, 19.486], [6.512, 5.064, 22.11], [9.141, 8.683, 19.566], [3.922, 3.314, 23.206], [2.625, 5.07, 23.585], [9.569, 6.714, 17.944], [7.926, 6.809, 21.627], [4.943, 3.367, 18.98], [8.014, 10.396, 19.565], [5.396, 3.315, 21.816], [5.394, 10.317, 21.824], [10.647, 6.818, 21.819], [2.623, 1.565, 23.575], [10.32, 5.07, 23.635], [2.494, 10.279, 19.428], [4.835, 4.277, 16.21], [9.176, 6.815, 23.212], [6.511, 1.567, 22.114], [10.318, 1.561, 23.63], [9.174, 3.316, 23.217], [0.951, 5.04, 16.84], [2.67, 3.319, 21.622], [3.048, 3.451, 19.497], [9.945, 6.077, 15.974], [7.926, 3.315, 21.631], [2.688, 3.154, 17.531], [10.646, 3.319, 21.827], [1.897, 1.713, 19.864], [7.691, 3.205, 19.413], [10.64, 10.315, 21.814], [7.879, 8.564, 23.581], [7.344, 8.192, 16.359], [2.67, 10.312, 21.622], [2.675, 6.814, 21.622], [5.659, 5.056, 17.985], [8.287, 6.472, 19.48], [5.065, 1.569, 23.634], [5.352, 9.123, 18.503], [3.922, 6.814, 23.21], [10.701, 6.976, 14.476], [2.776, 4.86, 16.138], [2.465, 6.864, 19.313], [1.277, 10.213, 17.882], [1.761, 4.994, 19.92], [6.717, 1.464, 20.049], [1.261, 5.069, 22.108], [3.711, 5.71, 18.188], [2.627, 8.567, 23.579], [9.343, 8.911, 16.538], [3.743, 8.428, 19.431], [9.174, 10.314, 23.211], [7.876, 1.569, 23.59], [10.531, 8.583, 18.113], [6.581, 8.796, 20.051], [5.067, 5.061, 23.629], [1.26, 8.568, 22.104], [6.508, 8.566, 22.11], [2.563, 7.671, 12.544], [7.16, 9.93, 17.789], [6.654, 5.092, 19.942], [6.425, 1.624, 15.729], [7.941, 6.542, 15.412], [1.775, 3.915, 14.61], [5.276, 8.43, 16.676], [8.74, 7.723, 13.347], [10.773, 3.003, 18.031], [3.901, 0.637, 15.46], [1.295, 8.559, 19.98], [8.602, 0.732, 16.138], [10.107, 1.096, 11.275], [5.612, 10.639, 14.302], [1.664, 7.488, 17.6], [6.998, 3.858, 14.85], [2.865, 9.061, 15.914], [4.66, 1.966, 16.896], [4.199, 0.3, 18.444], [8.932, 1.568, 18.766], [3.243, 10.033, 11.761], [6.815, 6.822, 18.066], [1.085, 5.539, 12.496]]}, "notes_on_the_results": {"known_limit": "Where our DFT code holds a lanthanide's 4f shell in the core, it uses pslibrary's PAW files with an added f projector. That projector was set by agreement with VASP, so a repeat in VASP isn't wholly independent. "}, "run_times": ["melt and quench of 2 cells with the learned potential PET-MAD, 64 runs (161 atoms): 2,515 to 6,656 s each on 4 vCPUs (AMD EPYC, Intel Xeon).", "r²SCAN relaxation in our DFT code, 128 runs (161 atoms): 128 to 1,848 s each on 16 vCPUs (AMD EPYC, Intel Xeon).", "HSE06 single point in our DFT code, 4 runs (161 atoms): 502 to 836 s each on 16 vCPUs (AMD EPYC, Intel Xeon)."]}